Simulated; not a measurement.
{"formula": "MgMnV2O6", "space_group": "Cm", "property": "effective masses", "method": {"name": "r²SCAN+U without spin–orbit coupling or phonons, as the bare bands' conductivity masses, averaged over each edge's carriers at 300 K", "program": "The DFT code and BoltzTraP2 26.3.1"}, "notes": ["A carrier's mass is the harmonic mean over directions.", "The distance to the next band is the least at one k-point, among the states within 0.1 eV of the edge.", "The masses are averaged over magnetic domains.", "The moments are held in their order, which a real crystal may have lost at 300 K. Another order, even of nearly the same energy, can halve or double a heavy mass.", "Values are capped at 50 mₑ. A heavier mass is only rough, and the interpolation's noise can make it far too light.", "These masses can depend strongly on the U, and with the same U two codes differed by a quarter in one of our tests. Real carriers in such a crystal may hop as small polarons, which are left out.", "The remaining notes are on the crystal's structure and ground state.", "In our tests on oxides, the gap in r²SCAN with a U missed measured ones by 0.5 eV on average, and was about as often too wide as too narrow.", "r²SCAN+U can choose the wrong magnetic order, or give one to a crystal that really has none."], "caution": "Some of these results are doubtful; see the notes after them.", "values": {"electron_mass_mₑ": 22, "electron_masses_by_direction_mₑ": {"along b": 9.7, "at 16° from [101]": 41, "at 7° from [10−1]": "over 50"}, "electron_density_of_states_mass_mₑ": 18, "effective_density_of_conduction_states_at_300_K_per_cm3": 1.9e+21, "distance_to_the_next_conduction_band_of_its_spin_eV": 0.05, "hole_mass_mₑ": 18, "hole_masses_by_direction_mₑ": {"along b": 10, "at 3° from c": 15, "at 3° from the normal to the bc plane": "over 50"}, "hole_density_of_states_mass_mₑ": 12, "effective_density_of_valence_states_at_300_K_per_cm3": 1e+21, "distance_to_the_next_valence_band_of_its_spin_eV": 0.04}, "structure": {"cell": {"a": 10.878, "b": 3.762, "c": 7.448, "beta": 109.48}, "sites": [["Mg", "2a", 0, 0, 0], ["Mn", "2a", 0.3475, 0, 0.6882], ["V", "2a", 0.3521, 0, 0.1777], ["V", "2a", 0.9948, 0, 0.4987], ["O", "2a", 0.155, 0, 0.5675], ["O", "2a", 0.1912, 0, 0.0999], ["O", "2a", 0.4329, 0, 0.4532], ["O", "2a", 0.4302, 0, -0.0127], ["O", "2a", 0.9144, 0, 0.2217], ["O", "2a", 0.9314, 0, 0.7068]], "relaxed_in": "r²SCAN+U (U = 1.7 eV on Mn and 1 eV on V)", "starting_structure": "a calculated one from the Materials Project"}, "ground_state": {"method": "r²SCAN+U", "program": "dft", "energy_above_hull_meV_per_atom": 36, "magnetic_order": "antiferromagnetic"}, "notes_on_the_results": {"notes": ["Electrons: 9.69 mₑ along b, 41.3 at 16° from [101] and 89 at 7° from [10−1], with a harmonic mean of 21.6. Their density-of-states mass, with all bands and valleys, is 18.0 mₑ. At the edge's own wavevector, the next band of its spin lies 0.19 eV higher. Among the states within 0.1 eV of the edge, that vertical distance falls to about 0.05 eV.", "Holes: 10.4 mₑ along b, 14.6 at 3° from c and 170 at 3° from the normal to the bc plane, with a harmonic mean of 17.6. Their density-of-states mass, with all bands and valleys, is 11.8 mₑ. At the edge's own wavevector, the next band of its spin lies 0.16 eV lower. Among the states within 0.1 eV of the edge, that vertical distance falls to about 0.04 eV.", "HSE06 puts a band edge in another valley, so the masses may differ from these.", "The magnetic cell is twice as large as the crystal's primitive cell. That folds the bands, so the next band can be the same one, brought from another wavevector.", "The remaining notes are on the crystal's structure and ground state.", "The crystal's relaxation moved far from the starting structure."], "on_the_method": {"known_error": "We have no test on magnets or on bands as narrow as its electrons' and holes', whose masses depend strongly on the functional and the U, and whose real carriers often hop as small polarons."}}, "run_times": {"this_property": ["r²SCAN+U single point with band energies, 5 runs (20 atoms, 150 k-points, spin-polarised): from 29 s (bands at 1 k-point) to 2.2 min (bands at 320 k-points) on 16 vCPUs (AMD EPYC), summing to 7.3 min.", "BoltzTraP2, band interpolation and Boltzmann transport (20 atoms, 10 bands, 372 irreducible k-points): 7 s on 4 vCPUs (AMD EPYC).", "Together these used 2.0 vCPU-hours."]}}